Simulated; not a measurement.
{"formula": "C7H6BFO3", "space_group": "P-1", "property": "spin–orbit splittings at the band edges", "method": {"name": "r²SCAN with spin–orbit coupling", "program": "dft", "known_error": "In our tests on 11 semiconductors with no atom heavier than tellurium, r²SCAN's split-off energies were typically 5% under the measured ones (in Carrier and Wei, arXiv:cond-mat/0403409), while its gaps are usually too narrow, and its spin splittings have had only one test against measurement (Sakano et al., arXiv:1205.3005)."}, "notes": ["The bands, and so the gap, were made self-consistent with spin–orbit coupling, with no atom moved.", "The crystal has an inversion, which with time reversal keeps every level twofold, so no band's spins are split.", "Coordinates of k are in the reciprocal axes of the conventional cell.", "The remaining notes are on the crystal's structure and ground state.", "In a crystal of molecules, the gap in r²SCAN+rVV10 was typically 35 to 45% narrower than by G₀W₀ in our tests."], "values": {"r²SCAN_gap_without_the_coupling_eV": 3.04, "r²SCAN_gap_with_the_coupling_eV": 3.04, "valence_top_at": "zone-boundary point k = (0.5, 0, −0.5)", "conduction_bottom_at": "near k = (−0.5, 0.42, 0.17)", "valence_spin_splitting_meV": 0, "valence_spin_splitting_coefficient_α_eV_Å": 0, "conduction_spin_splitting_meV": 0, "conduction_spin_splitting_coefficient_α_eV_Å": 0}, "structure": {"cell": {"a": 6.834, "b": 7.479, "c": 7.966, "alpha": 102.57, "beta": 104.73, "gamma": 113.55}, "sites": [["C", "2i", 0.1552, 0.346, 0.1755], ["C", "2i", 0.1694, 0.273, 0.3205], ["C", "2i", 0.2071, 0.5535, 0.2166], ["C", "2i", 0.2322, 0.3954, 0.5057], ["C", "2i", 0.2372, 0.2885, 0.6386], ["C", "2i", 0.2696, 0.6806, 0.398], ["C", "2i", 0.2842, 0.6083, 0.5458], ["H", "2i", 0.1104, 0.2439, 0.0366], ["H", "2i", 0.1889, 0.1231, 0.5796], ["H", "2i", 0.2027, 0.6183, 0.1074], ["H", "2i", 0.3103, 0.8423, 0.4258], ["H", "2i", 0.393, 0.6072, 0.8888], ["H", "2i", 0.4385, 0.0684, 0.8662], ["B", "2i", 0.3655, 0.7806, 0.7423], ["O", "2i", 0.2913, 0.3645, 0.8071], ["O", "2i", 0.3792, 0.9661, 0.7402], ["O", "2i", 0.4269, 0.7543, 0.9081], ["F", "2i", 0.1234, 0.0722, 0.2793]], "relaxed_in": "r²SCAN+rVV10", "starting_structure": "a measured one from the Crystallography Open Database"}, "ground_state": {"method": "r²SCAN+rVV10", "program": "dft", "energy_above_hull_meV_per_atom": 277, "magnetic_order": "none"}, "notes_on_the_results": {"notes": ["Without the coupling, neither edge is a threefold level that lies clear of the other bands, so no split-off energy is given.", "The remaining notes are on the crystal's structure and ground state.", "Its volume ends 9% smaller than in the measured structure from which it began. The calculation leaves out thermal and zero-point expansion."]}, "run_times": {"this_property": ["r²SCAN single point, 2 runs (36 atoms): 5 s (36 k-points) and 11 s (120 k-points) on 16 vCPUs (AMD EPYC).", "r²SCAN single point with band energies, 2 runs (36 atoms, 36 k-points): 7 s (bands at 45 k-points) and 9 s (bands at 125 k-points) on 16 vCPUs (AMD EPYC).", "r²SCAN+SOC single point with band energies (36 atoms, 36 k-points, with a search for the band edges over many further k-points): 19 s on 16 vCPUs (Intel Xeon).", "Together these used 14 vCPU-minutes."]}}